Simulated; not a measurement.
{"material": "amorphous SiO₂/largely crystalline HfO₂ with an oxide layer of 75% Na and 25% Dy", "family": "dipole layers between amorphous silica and largely crystalline hafnia", "design": {"dopant": "Na", "codopant": "Dy", "share": 25}, "added_cations_1e14_per_cm2": {"Dy": 1.81, "Na": 5.44}, "method": "Learned potentials made this structure. NEP89 quenched the two films, and PET-MAD relaxed them, and then, with every mass set to 25 u, melted the middle of the stack at 5000 K, held it at 3200 K for 4.5 ps, cooled it to 1400 K in 9 ps and then to 100 K, and relaxed it. r²SCAN in our DFT code at 500 eV (PAW, Γ point, dipole correction) then relaxed it for up to 12 steps, towards 0.12 eV/Å. Atoms tagged 0 stayed where the potentials put them, and those tagged 2 moved as one body. The undoped stacks' and crystalline oxides' values were calculated beforehand in our DFT code, with the same PAW files. A threshold shift is the vacuum step of a blank, which is the same stack with a layer of HfO₂, less this stack's. The learned potential is poor for open 4f shells, so it melted Y in place of Dy, and only the DFT relaxation tells the two apart. There Dy is trivalent, with its 4f electrons held in the core, so their levels are left out of the gap.", "check_against_measurements": "This method missed its check: for six elements, differences between mean shifts were 0.32 V off, where 0.25 was allowed and predicting no change gives 0.44. That supports a large change's direction, and not its size. The other quantities are unchecked. Measured with Dy alone, in other stacks: about −0.25 V from a 1 nm cap, of which an unknown share reached the interface (Van Elshocht et al., Journal of Vacuum Science and Technology B 27, 209, 2009). No measured shift was compared for Na.", "limits": "There is no silicon channel, gate metal or fixed charge, and the layer was put at the interface by hand. The potentials have no explicit long-range electrostatics. PET-MAD's energies favour large dipoles more than r²SCAN's do, so it probably exaggerates differences between layers. The slab's free faces can set its gap. The melt's height is fixed by an assumed volume for each oxide, which the added thickness mostly repeats.", "note": "This is one small glass. Its step scatters from glass to glass by 0.6 to 1.2 V, depending on the layer, so only the mean of many is a prediction. A state's shares are as our DFT code divides it among the atoms, and another division would give other shares.", "caution": "Some of these results are doubtful; see the notes after them.", "zero_of_the_shifts": "The blank only adds HfO₂ to HfO₂, which should shift nothing, yet its vacuum step lies 0.26 ± 0.05 V from that of the stack with no layer, for an unknown cause. So the zero of these shifts is unsure by about that much, and those from the blank were mostly more negative than the measured ones.", "threshold_shift_of_all_cells_V": {"mean": -1.34, "standard_error": 0.082, "cells": 127, "mean_from_the_stack_with_no_layer": -1.087}, "r2SCAN": {"vacuum_step_hafnia_less_silica_eV": -1.442, "slab_gap_eV": 2.423, "highest_filled_state_shares": {"Si": 0.04, "O": 0.95, "Hf": 0.0, "Na": 0.01, "Dy": 0.0}, "lowest_empty_state_shares": {"Si": 0.03, "O": 0.52, "Hf": 0.36, "Na": 0.09, "Dy": 0.01}, "threshold_shift_V": -0.102, "largest_force_left_eV_per_angstrom": 0.104, "dopants": {"Dy": {"effective_coordination_number": 5.39, "oxygen_bond_angstrom": 2.248, "share_of_its_oxygens_on_Si": 0.18, "share_of_its_oxygens_on_Hf": 0.82}, "Na": {"effective_coordination_number": 3.8, "oxygen_bond_angstrom": 2.35, "share_of_its_oxygens_on_Si": 0.75, "share_of_its_oxygens_on_Hf": 0.5}}, "Si_O_Si_bridges": 43, "oxygens_on_one_Si": 10, "O_O_bonds": 0}, "structure_from_the_learned_potentials": {"cell_angstrom": [10.5, 10.5, 28.0], "elements": "Si O Si Si Si O O O O Si O O Si O O O O O Si O O Si O O Si Si O Si O Si O O O O Si O O Si O Si O O O Si Si O Si Si Si O Si O O O Si O O O O O O O O Si O O O O O Si O O Hf O Hf O O O O O O Hf O O O Hf Hf O Hf O O Hf Hf Hf O O Hf O Hf O O Hf Hf Hf O Hf O O O Hf O O Hf Hf Hf O O O O O O Hf O O Hf O O O O O O O O O O Hf O O Hf Hf O O O O O Na Dy O O Na Na Na Na Dy O Na O O", "tags": "00001001110001000001110011011001110110111000011011000011100110111100100022121212221221212222211121112112212222112212212112211122222111111211111111111111111111", "positions_angstrom": [[8.664, 9.329, 6.122], [10.185, 8.838, 6.061], [7.684, 6.596, 5.975], [7.259, 2.282, 8.401], [0.029, 6.909, 15.707], [2.057, 10.131, 6.043], [5.978, 1.662, 7.607], [1.301, 3.655, 12.326], [2.93, 5.604, 11.579], [2.795, 2.381, 8.937], [9.453, 3.037, 5.128], [3.985, 9.291, 7.518], [4.941, 5.082, 6.148], [7.731, 9.215, 12.45], [10.035, 4.465, 7.377], [1.264, 8.725, 8.106], [8.048, 9.364, 7.642], [1.68, 3.224, 8.174], [7.469, 8.053, 8.441], [10.009, 8.015, 11.693], [3.627, 7.283, 9.522], [10.03, 7.038, 12.973], [6.226, 5.941, 5.632], [8.746, 0.332, 5.511], [5.26, 4.37, 9.062], [4.108, 6.431, 10.844], [8.416, 2.32, 7.285], [8.829, 1.259, 10.872], [4.163, 3.192, 9.258], [5.539, 1.998, 6.061], [4.389, 0.881, 5.791], [2.884, 4.74, 14.164], [9.487, 10.276, 10.747], [7.766, 1.441, 9.668], [3.386, 0.126, 6.832], [2.084, 2.199, 10.41], [0.62, 4.587, 9.92], [2.026, 5.938, 5.995], [5.203, 9.906, 12.848], [4.326, 9.162, 11.714], [6.75, 3.715, 9.021], [6.88, 1.986, 5.138], [7.811, 8.13, 5.373], [4.512, 8.522, 8.819], [0.859, 4.606, 8.291], [8.043, 1.45, 12.249], [8.333, 5.226, 14.404], [1.22, 8.806, 6.485], [0.855, 3.222, 10.832], [5.228, 5.328, 10.387], [9.922, 4.499, 5.748], [8.8, 5.603, 5.353], [1.813, 5.718, 7.596], [5.887, 7.891, 8.3], [2.048, 5.029, 12.831], [9.986, 2.385, 10.809], [2.783, 9.514, 11.883], [4.932, 5.23, 7.751], [3.539, 5.602, 5.53], [8.594, 6.316, 13.155], [8.306, 10.084, 17.583], [0.9, 5.006, 5.232], [4.775, 9.485, 10.133], [8.673, 8.923, 11.218], [7.987, 8.132, 9.976], [10.309, 7.91, 14.365], [4.967, 3.49, 5.837], [1.839, 7.519, 5.742], [0.798, 6.07, 12.969], [8.409, 1.913, 5.714], [7.998, 6.759, 7.589], [3.024, 1.074, 8.076], [6.018, 5.219, 21.346], [7.13, 3.47, 21.056], [4.433, 10.312, 18.798], [9.851, 10.467, 20.858], [10.134, 7.964, 16.837], [7.46, 1.72, 22.87], [7.504, 8.75, 15.378], [4.652, 1.717, 22.822], [9.85, 3.462, 20.854], [3.354, 10.467, 22.445], [3.339, 8.669, 18.493], [1.882, 10.466, 21.053], [7.132, 10.472, 21.056], [7.243, 1.611, 17.476], [0.766, 1.716, 21.335], [5.691, 2.008, 13.464], [0.768, 8.717, 21.338], [2.21, 8.718, 22.868], [2.209, 1.719, 22.861], [8.606, 3.467, 22.443], [0.768, 5.216, 21.336], [9.788, 3.512, 18.708], [8.604, 5.076, 18.735], [9.406, 5.713, 15.582], [6.019, 8.721, 21.344], [0.505, 5.372, 19.26], [9.774, 6.905, 18.806], [5.445, 7.082, 17.081], [4.602, 10.47, 20.862], [4.256, 6.88, 18.674], [2.277, 4.457, 16.169], [8.605, 10.469, 22.445], [7.462, 5.218, 22.872], [9.263, 9.68, 15.686], [9.904, 1.718, 22.814], [4.652, 5.218, 22.821], [1.88, 6.967, 21.054], [6.016, 1.72, 21.345], [0.258, 0.363, 16.912], [7.763, 0.96, 15.402], [3.354, 6.966, 22.446], [3.352, 3.467, 22.445], [9.864, 0.075, 18.797], [9.849, 6.966, 20.854], [4.652, 8.716, 22.818], [3.25, 1.448, 18.626], [2.209, 5.217, 22.867], [5.842, 8.746, 19.233], [5.613, 5.168, 19.155], [8.608, 6.967, 22.446], [7.462, 8.723, 22.871], [8.796, 2.992, 16.887], [4.562, 3.336, 18.533], [3.529, 2.947, 16.722], [4.601, 6.967, 20.861], [9.904, 5.215, 22.811], [4.601, 3.467, 20.862], [1.881, 3.469, 21.049], [9.904, 8.712, 22.814], [8.565, 1.719, 19.01], [0.166, 8.735, 19.261], [7.947, 7.355, 18.062], [1.337, 2.652, 15.403], [1.732, 1.79, 17.314], [1.004, 3.623, 17.595], [7.13, 6.97, 21.061], [6.694, 8.68, 17.272], [6.835, 0.475, 13.546], [5.804, 1.714, 19.173], [9.986, 0.229, 14.229], [0.631, 1.66, 19.16], [1.444, 6.281, 15.951], [6.085, 3.306, 17.193], [0.851, 9.872, 12.798], [9.707, 2.292, 14.96], [3.377, 5.228, 17.851], [6.863, 5.372, 14.999], [3.667, 1.368, 12.607], [6.462, 7.589, 13.637], [5.232, 3.493, 15.029], [1.457, 8.58, 10.142], [7.015, 5.376, 17.332], [8.702, 3.808, 13.797], [6.99, 3.457, 12.209], [4.708, 7.519, 11.895], [5.672, 0.002, 17.188]]}, "structure_after_r2SCAN": {"cell_angstrom": [10.5, 10.5, 28.0], "elements": "Si O Si Si Si O O O O Si O O Si O O O O O Si O O Si O O Si Si O Si O Si O O O O Si O O Si O Si O O O Si Si O Si Si Si O Si O O O Si O O O O O O O O Si O O O O O Si O O Hf O Hf O O O O O O Hf O O O Hf Hf O Hf O O Hf Hf Hf O O Hf O Hf O O Hf Hf Hf O Hf O O O Hf O O Hf Hf Hf O O O O O O Hf O O Hf O O O O O O O O O O Hf O O Hf Hf O O O O O Na Dy O O Na Na Na Na Dy O Na O O", "tags": "00001001110001000001110011011001110110111000011011000011100110111100100022121212221221212222211121112112212222112212212112211122222111111211111111111111111111", "positions_angstrom": [[8.664, 9.329, 6.122], [10.185, 8.838, 6.061], [7.684, 6.596, 5.975], [7.259, 2.282, 8.401], [-0.21, 7.027, 15.572], [2.057, 10.131, 6.043], [5.978, 1.662, 7.607], [1.228, 3.686, 12.299], [2.844, 5.613, 11.487], [2.791, 2.379, 8.935], [9.453, 3.037, 5.128], [3.985, 9.291, 7.518], [4.941, 5.082, 6.148], [7.621, 9.322, 12.331], [10.035, 4.465, 7.377], [1.264, 8.725, 8.106], [8.048, 9.364, 7.642], [1.68, 3.224, 8.174], [7.469, 8.053, 8.441], [9.96, 8.1, 11.602], [3.624, 7.27, 9.477], [9.919, 7.099, 12.849], [6.226, 5.941, 5.632], [8.746, 0.332, 5.511], [5.255, 4.364, 9.055], [4.064, 6.42, 10.801], [8.416, 2.32, 7.285], [8.786, 1.314, 10.877], [4.164, 3.182, 9.249], [5.539, 1.998, 6.061], [4.389, 0.881, 5.791], [2.757, 4.867, 14.092], [9.447, 10.343, 10.711], [7.709, 1.446, 9.68], [3.386, 0.126, 6.832], [2.073, 2.218, 10.412], [0.598, 4.607, 9.905], [2.026, 5.938, 5.995], [5.065, 9.888, 12.832], [4.224, 9.138, 11.684], [6.751, 3.723, 9.01], [6.88, 1.986, 5.138], [7.811, 8.13, 5.373], [4.512, 8.522, 8.819], [0.859, 4.606, 8.291], [8.008, 1.55, 12.249], [8.124, 5.356, 14.214], [1.22, 8.806, 6.485], [0.826, 3.238, 10.803], [5.199, 5.31, 10.39], [9.922, 4.499, 5.748], [8.8, 5.603, 5.353], [1.813, 5.718, 7.596], [5.887, 7.891, 8.3], [1.94, 5.095, 12.743], [9.957, 2.416, 10.759], [2.676, 9.469, 11.798], [4.932, 5.23, 7.751], [3.539, 5.602, 5.53], [8.452, 6.432, 12.978], [7.975, 10.217, 17.415], [0.9, 5.006, 5.232], [4.747, 9.48, 10.134], [8.622, 9.0, 11.157], [7.962, 8.132, 9.965], [10.133, 7.997, 14.223], [4.967, 3.49, 5.837], [1.839, 7.519, 5.742], [0.676, 6.12, 12.84], [8.409, 1.913, 5.714], [7.998, 6.759, 7.589], [3.024, 1.074, 8.076], [5.624, 5.382, 21.145], [6.735, 3.632, 20.854], [4.098, 10.484, 18.587], [9.457, 10.63, 20.657], [9.837, 8.081, 16.678], [7.066, 1.883, 22.668], [7.22, 8.932, 15.176], [4.257, 1.88, 22.62], [9.456, 3.625, 20.652], [2.959, 10.63, 22.243], [3.01, 8.842, 18.253], [1.487, 10.629, 20.851], [6.737, 10.634, 20.855], [6.931, 1.773, 17.271], [0.372, 1.879, 21.134], [5.528, 2.046, 13.245], [0.374, 8.88, 21.136], [1.815, 8.881, 22.666], [1.814, 1.882, 22.659], [8.211, 3.63, 22.241], [0.374, 5.378, 21.134], [9.45, 3.674, 18.49], [8.25, 5.227, 18.492], [9.17, 5.832, 15.421], [5.624, 8.884, 21.143], [0.13, 5.53, 19.054], [9.4, 7.059, 18.616], [5.113, 7.246, 16.848], [4.208, 10.632, 20.66], [3.939, 7.075, 18.463], [2.002, 4.592, 16.041], [8.211, 10.632, 22.243], [7.068, 5.381, 22.67], [9.022, 9.795, 15.535], [9.509, 1.881, 22.613], [4.258, 5.381, 22.619], [1.486, 7.13, 20.852], [5.621, 1.883, 21.144], [-0.067, 0.496, 16.741], [7.547, 1.083, 15.241], [2.96, 7.129, 22.244], [2.957, 3.63, 22.243], [9.513, 0.233, 18.612], [9.454, 7.129, 20.653], [4.258, 8.879, 22.616], [2.898, 1.584, 18.457], [1.814, 5.38, 22.665], [5.482, 8.889, 19.017], [5.291, 5.346, 18.953], [8.214, 7.13, 22.244], [7.068, 8.886, 22.67], [8.52, 3.115, 16.67], [4.253, 3.512, 18.351], [3.231, 3.078, 16.574], [4.206, 7.13, 20.66], [9.509, 5.378, 22.609], [4.206, 3.63, 20.661], [1.486, 3.632, 20.848], [9.51, 8.875, 22.612], [8.209, 1.885, 18.818], [-0.197, 8.898, 19.073], [7.596, 7.518, 17.838], [1.043, 2.79, 15.251], [1.398, 1.93, 17.14], [0.7, 3.776, 17.431], [6.736, 7.133, 20.86], [6.36, 8.848, 17.047], [6.676, 0.524, 13.422], [5.455, 1.872, 18.974], [9.8, 0.29, 14.086], [0.27, 1.827, 18.968], [1.214, 6.434, 15.808], [5.78, 3.47, 16.992], [0.755, 9.941, 12.706], [9.436, 2.388, 14.74], [3.068, 5.38, 17.696], [6.638, 5.52, 14.766], [3.551, 1.36, 12.361], [6.31, 7.68, 13.494], [4.926, 3.59, 14.776], [1.398, 8.438, 10.119], [6.669, 5.551, 17.096], [8.492, 3.944, 13.601], [6.819, 3.514, 12.046], [4.627, 7.504, 11.869], [5.356, 0.18, 16.98]]}, "notes_on_the_results": {"known_limit": "Where our DFT code holds a lanthanide's 4f shell in the core, it uses pslibrary's PAW files with an added f projector. That projector was set by agreement with VASP, so a repeat in VASP isn't wholly independent. "}, "run_times": ["melt and quench of 2 cells with the learned potential PET-MAD, 64 runs (158 atoms): 2,603 to 5,170 s each on 4 vCPUs (AMD EPYC, Intel Xeon).", "r²SCAN relaxation in our DFT code, 127 runs (158 atoms): 119 to 779 s each on 16 vCPUs (AMD EPYC, Intel Xeon).", "HSE06 single point in our DFT code, 4 runs (158 atoms): 431 to 1,361 s each on 16 vCPUs (AMD EPYC, Intel Xeon)."]}